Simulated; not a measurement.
{"formula": "(C6H18N2)Cl2", "space_group": "P-1", "property": "relaxed structure and formation energy", "method": {"name": "r²SCAN+rVV10", "program": "dft", "known_error": "On molecular and organic crystals with hydrogen in our tests, none with a Hubbard U, it put 14 formation energies 0.1 eV per atom below their measured enthalpies, and made volumes 5% too small, on average. Its competing phases and elements may have used any of our builds. Put on one zero, their energies agreed within 0.13 meV per atom in nine of ten, but about one magnetic run in fifty ended in another state."}, "notes": ["The hull is built from a list of measured and predicted phases of these elements, in the same method. Most of those were relaxed by a learned potential and then loosely by DFT, which in a few left the potential's cell as it was.", "The formation energy leaves out zero-point energy, which matters with so much hydrogen, and in our tests those of compounds rich in N–H bonds lay 0.06 to 0.19 eV per atom below their measured enthalpies.", "The cohesive energy is relative to free atoms, and not to free molecules.", "An organic compound can lie far above the hull and still keep, since its bonds change only over high barriers.", "A label such as C1 counts that element's sites, in the structure's order.", "The formation energy is relative to graphite, H₂ molecules, N₂ molecules and Cl₂ molecules.", "In a crystal of molecules, the gap in r²SCAN+rVV10 was typically 35 to 45% narrower than by G₀W₀ in our tests."], "caution": "Some of these results are doubtful; see the notes after them.", "structure": {"cell": {"a": 5.372, "b": 6.463, "c": 7.212, "alpha": 80.19, "beta": 86.96, "gamma": 73.03}, "sites": [["C", "2i", -0.084, 0.2032, 0.1399], ["C", "2i", 0.02, 0.1134, 0.4811], ["C", "2i", 0.2306, 0.3483, 0.2665], ["H", "2i", 0.1689, 0.9324, 0.8453], ["H", "2i", 0.0103, 0.2215, 0.0033], ["H", "2i", 0.164, 0.1277, 0.5759], ["H", "2i", 0.0733, 0.495, 0.2832], ["H", "2i", 0.2324, 0.6451, 0.8427], ["H", "2i", 0.1619, 0.759, 0.5033], ["H", "2i", 0.2709, 0.021, 0.2612], ["H", "2i", 0.3759, 0.3157, 0.3755], ["H", "2i", 0.3167, 0.3658, 0.1268], ["N", "2i", 0.1185, 0.1604, 0.2859], ["Cl", "2i", 0.4528, 0.2498, 0.774]], "relaxed_in": "r²SCAN+rVV10", "before_relaxation": {"source": "a measured one from the Crystallography Open Database", "space_group": "P-1", "cell": {"a": 5.77, "b": 6.147, "c": 8.075, "alpha": 76.65, "beta": 78.07, "gamma": 71.73}, "sites": [["C", "2i", 0.01, 0.1553, 0.1607], ["C", "2i", 0.022, 0.1201, 0.4718], ["C", "2i", 0.2604, 0.3483, 0.2534], ["H", "2i", 0.0523, 0.9784, 0.8117], ["H", "2i", 0.1101, 0.158, 0.0498], ["H", "2i", 0.1153, 0.1426, 0.5505], ["H", "2i", 0.1261, 0.4882, 0.2526], ["H", "2i", 0.1256, 0.7057, 0.8412], ["H", "2i", 0.1351, 0.7608, 0.5248], ["H", "2i", 0.319, 0.01, 0.285], ["H", "2i", 0.358, 0.3368, 0.3397], ["H", "2i", 0.3612, 0.3524, 0.1427], ["N", "2i", 0.1612, 0.1431, 0.2927], ["Cl", "2i", 0.3913, 0.2703, 0.7323]]}}, "values": {"formation_energy_eV_per_atom": -0.299, "energy_above_hull_meV_per_atom": 118, "cohesive_energy_eV_per_atom": 3.89, "band_gap_eV": 5.97, "gap_is_direct": false, "least_direct_gap_eV": 6.07, "density_g_per_cm3": 1.33, "volume_Å3_per_atom": 8.43, "magnetic_order": "none", "dimensions_of_bonding": 0, "is_polar": false, "nearest_neighbours_Å": {"H–N": 1.06, "C–H": 1.09, "H–Cl": 1.98}, "neighbours": {"C1 and C3": "3 H at 1.09 Å and 1 N at 1.49 Å", "C2": "2 H at 1.09 Å (108° apart), 1 N at 1.49 Å and 1 C at 1.52 Å (N–C–C 111°)", "H1, H2, H3, H4, H5, H6, H8 and H9": "1 C at 1.09 Å", "H7": "1 N at 1.06 Å, facing 1 Cl at 1.98 Å (N–H···Cl 177°)", "N": "1 H at 1.06 Å and 3 C at 1.49 Å", "Cl": "1 H at 1.98 Å"}, "lowest_mixture_of_other_formulas": [{"formula": "CH4", "space_group": "I-43m", "share_of_atoms": 0.446, "formation_energy_eV_per_atom": -0.258, "structure_is_from": "the Materials Project"}, {"formula": "NH4Cl", "space_group": "P-43m", "share_of_atoms": 0.429, "formation_energy_eV_per_atom": -0.706, "structure_is_from": "the Materials Project"}, {"formula": "C", "share_of_atoms": 0.125}], "energy_above_that_mixture_meV_per_atom": 118}, "measured": ["Measured at an unlisted temperature: a = 5.770 Å, b = 6.147 Å, c = 8.075 Å, α = 76.65°, β = 78.07° and γ = 71.73° (Kabak et al., Acta Crystallographica C, 2000; COD 2010662). The relaxed volume is 9.9% smaller. In the measured cell, the relaxed fractional coordinates put the farthest atom 0.73 Å from its measured place.", "Measured: volume 9.35 Å³/atom (293 K, diffraction)."], "notes_on_the_results": {"notes": ["DFT reaches this structure both by itself and after a learned potential has taken the relaxation's first steps. No distortion of lower symmetry was looked for, except any that an order of spins or orbitals brings, so the crystal may be unstable against one.", "The crystal's relaxation moved far from the starting structure.", "Its volume ends 10% smaller and its cell's c ends 11% shorter than in the measured structure from which it began. The calculation leaves out thermal and zero-point expansion.", "The strongest bonds, judged by their lengths, form separate C₆H₁₈N₂ groups and single Cl atoms, and the shortest contact between those is H–Cl at 1.98 Å. Between atoms other than H it is N–Cl at 3.04 Å.", "Another structure of this formula, in space group P2_1/c, made of separate Cl and C₆H₁₈N₂ groups whose atoms are bonded differently, lies 58 meV per atom below the crystal. That structure has a formation energy of −0.357 eV per atom and 8.5 Å³ per atom, and is listed with 112 atoms in its primitive cell. On its own mesh of k-points, that structure's gap is 5.9 eV in r²SCAN+rVV10.", "No moments survive from a start with parallel spins.", "The band gap is indirect, from a point near k = (−0.13, 0.12, 0.02) to the zone-boundary point k = (0.5, 0.5, 0). The least direct gap lies at the zone-boundary point k = (0.5, 0.5, 0). Here k is in the reciprocal axes of the conventional cell."]}, "run_times": {"relaxation_and_ground_state": ["The learned potential PET-MAD, first guess at the structure, which DFT may not use (28 atoms): 15 s on 4 vCPUs (Intel Xeon).", "r²SCAN+rVV10 single point, 2 runs (28 atoms, 48 k-points, spin-polarised): 6 to 7 s each on 16 vCPUs (AMD EPYC).", "r²SCAN+rVV10 relaxation, 5 runs (28 atoms): from 5 s (48 k-points, 2 steps) to 16 s (48 k-points, 13 steps) on 16 vCPUs (AMD EPYC), summing to 44 s.", "r²SCAN+rVV10 single point with band energies, 3 runs (28 atoms, 48 k-points): from 5 s (bands at 75 k-points) to 10 s (bands at 156 k-points) on 16 vCPUs, summing to 20 s.", "Together these used 22 vCPU-minutes."]}}